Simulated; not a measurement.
{"material": "amorphous LaTaO₄ on GaSb", "family": "amorphous insulators on silicon, germanium and other cubic channels", "design": {"channel": "GaSb", "host": "La", "guest": "Ta", "share": 0.5, "nitrogen": 0}, "what": "one periodic stack of amorphous LaTaO₄ and GaSb(001), with two interfaces", "formula": "Ga48La24Ta24O108Sb40", "method": "A stack is periodic, with two abrupt interfaces on GaSb(001), and has no native oxide, interlayer, hydrogen or fixed charge. Both of the channel's faces end in Ga. The insulator has just enough extra anions to take the electrons of the faces' cut bonds. The insulator was melted and quenched between the faces by the learned potential PET-MAD, with every mass set to 25 u, under restraints that keep the channel whole, its back bonds free of anions, the anions apart and the film unpolarised. Then r²SCAN relaxed it for up to about eight steps at one k-point, with the channel's inner planes held, and lined up the two sides by the potentials at their atoms. The insulator's edges are medians over 6 cells of the glass alone, which PET-MAD quenched and r²SCAN relaxed. They are from PBE0 with 1/ε∞ of exact exchange, in one snapshot of PET-MAD's zero-point and 300 K vibrations. The channel's edges are HSE06's at r²SCAN's lattice, with the valence edge raised as spin–orbit coupling raises r²SCAN's. The code is our DFT code, but for the channel's lattice and spin–orbit shift and the glass's ε∞, which are VASP's.", "check_against_measurements": {"summary": "This method failed its check, against internal photoemission from one group on 12 channels and photoemission from seven groups on silicon. Between channels, a change in the insulator's conduction edge over the channel's valence edge was 0.68 eV off (root mean square), where 0.5 was allowed and predicting no change gives 0.70. A change of insulator was 0.69 eV off for electrons, against 0.64, and 0.87 for holes, against 0.92. Without silica, both were about twice as far off as predicting no change. Against internal photoemission, the conduction edges of insulators other than silica lay 0.5 eV too low on silicon, on average, and 0.5 eV too high on germanium. Barriers for holes were 0.7 eV too high on average, and Al₂O₃'s and HfO₂'s on silicon 0.9 to 2.3 eV too high. Nine of the alloy channels weren't compared, SiGe among them. The channel's gap, which the barrier for electrons subtracts, is unchecked, as are the density, the permittivity and the bonds.", "properties": {}}, "caveats": ["The potential feels no long-range field, and it sets where the ions near the interface end up, and so the interface's dipole. Melting eight pairs again in r²SCAN moved their mean barriers by up to 0.7 eV, and the standard errors leave that out.", "A stack has a gap if r²SCAN gives it over 0.3 eV at its one k-point. The others are averaged in, and the mean is unsound if they are the majority.", "By our own rule, a cell is partly crystallised if its cations' strongest Bragg peak is over half a perfect crystal's. Glassy ones have 0.15 to 0.4 of it, and some lie between.", "The hybrid's gaps of these glasses can miss those of real films by about 2 eV either way. Silica's is 9.9 eV against a measured 8.9 (Afanas'ev and Stesmans, 2000)."], "this_stack": {"electron_barrier_ev": 1.949, "hole_barrier_ev": 3.332, "r2scan_gap_at_one_k_point_ev": 0.976}, "mean_of_all_stacks": {"electron_barrier_ev": 2.009, "hole_barrier_ev": 3.271, "percent_with_a_gap": 100.0}, "partly_crystallised": false, "strongest_bragg_peak_of_the_cations": 0.184, "mean_atom_of_the_channel_faces": {"bonds_to_insulator_anions": 2.0, "bonds_to_insulator_cations": 0.0, "bonds_along_the_face": 0.0, "share_with_under_four_bonds": 0.062}, "largest_force_left_ev_angstrom": 0.057, "quench_ps": 14.1, "structure_from_learned_potential": {"lattice_angstrom": [[12.272, 0.0, 0.0], [0.0, 12.272, 0.0], [0.0, 0.0, 33.4]], "sites_fractional": [["Ga", 0.0335, 0.0058, 0.4567], ["Ga", 0.298, 0.3136, 0.465], ["Ga", 0.981, 0.4805, 0.4607], ["Ga", 0.2859, 0.7982, 0.4553], ["Ga", 0.4734, 0.9997, 0.4625], ["Ga", 0.7955, 0.288, 0.4577], ["Ga", 0.5015, 0.4976, 0.4439], ["Ga", 0.6795, 0.6881, 0.4682], ["Sb", 0.1325, 0.3813, 0.4167], ["Sb", 0.3732, 0.1429, 0.4164], ["Sb", 0.1332, 0.876, 0.4078], ["Sb", 0.374, 0.639, 0.4099], ["Sb", 0.6386, 0.368, 0.409], ["Sb", 0.8874, 0.1262, 0.4171], ["Sb", 0.6194, 0.8712, 0.4223], ["Sb", 0.8624, 0.6268, 0.42], ["Ga", 0.0084, 0.2524, 0.369], ["Ga", 0.2569, 0.0115, 0.3668], ["Ga", 0.9919, 0.7447, 0.3689], ["Ga", 0.249, 0.504, 0.3676], ["Ga", 0.5019, 0.2492, 0.3667], ["Ga", 0.7504, 0.997, 0.3718], ["Ga", 0.5062, 0.7584, 0.3672], ["Ga", 0.7553, 0.5052, 0.3671], ["Sb", 0.125, 0.125, 0.3215], ["Sb", 0.375, 0.375, 0.3215], ["Sb", 0.125, 0.625, 0.3215], ["Sb", 0.375, 0.875, 0.3215], ["Sb", 0.625, 0.125, 0.3215], ["Sb", 0.875, 0.375, 0.3215], ["Sb", 0.625, 0.625, 0.3215], ["Sb", 0.875, 0.875, 0.3215], ["Ga", 0.0, 0.0, 0.2756], ["Ga", 0.25, 0.25, 0.2756], ["Ga", 0.0, 0.5, 0.2756], ["Ga", 0.25, 0.75, 0.2756], ["Ga", 0.5, 0.0, 0.2756], ["Ga", 0.75, 0.25, 0.2756], ["Ga", 0.5, 0.5, 0.2756], ["Ga", 0.75, 0.75, 0.2756], ["Sb", 0.125, 0.375, 0.2296], ["Sb", 0.375, 0.125, 0.2296], ["Sb", 0.125, 0.875, 0.2296], ["Sb", 0.375, 0.625, 0.2296], ["Sb", 0.625, 0.375, 0.2296], ["Sb", 0.875, 0.125, 0.2296], ["Sb", 0.625, 0.875, 0.2296], ["Sb", 0.875, 0.625, 0.2296], ["Ga", 0.0, 0.25, 0.1837], ["Ga", 0.25, 0.0, 0.1837], ["Ga", 0.0, 0.75, 0.1837], ["Ga", 0.25, 0.5, 0.1837], ["Ga", 0.5, 0.25, 0.1837], ["Ga", 0.75, 0.0, 0.1837], ["Ga", 0.5, 0.75, 0.1837], ["Ga", 0.75, 0.5, 0.1837], ["Sb", 0.125, 0.125, 0.1378], ["Sb", 0.375, 0.375, 0.1378], ["Sb", 0.125, 0.625, 0.1378], ["Sb", 0.375, 0.875, 0.1378], ["Sb", 0.625, 0.125, 0.1378], ["Sb", 0.875, 0.375, 0.1378], ["Sb", 0.625, 0.625, 0.1378], ["Sb", 0.875, 0.875, 0.1378], ["Ga", 0.0048, 0.9898, 0.0894], ["Ga", 0.2556, 0.2436, 0.0931], ["Ga", 0.9953, 0.5021, 0.0936], ["Ga", 0.2525, 0.752, 0.0899], ["Ga", 0.4959, 0.0032, 0.0888], ["Ga", 0.7499, 0.2466, 0.0906], ["Ga", 0.5068, 0.4936, 0.0936], ["Ga", 0.7588, 0.7447, 0.0919], ["Sb", 0.1198, 0.3696, 0.0527], ["Sb", 0.3617, 0.1247, 0.0416], ["Sb", 0.1308, 0.8671, 0.0376], ["Sb", 0.382, 0.6155, 0.0489], ["Sb", 0.6246, 0.3742, 0.0442], ["Sb", 0.8744, 0.1161, 0.045], ["Sb", 0.6315, 0.8648, 0.0461], ["Sb", 0.8888, 0.6258, 0.0432], ["Ga", 0.0126, 0.2417, 0.0051], ["Ga", 0.1983, 0.0362, 0.9884], ["Ga", 0.0658, 0.6844, 0.9939], ["Ga", 0.2548, 0.4758, 0.0087], ["Ga", 0.4582, 0.2884, 0.0021], ["Ga", 0.7596, 0.9794, 0.9985], ["Ga", 0.5346, 0.7109, 0.0039], ["Ga", 0.7336, 0.5249, 0.0028], ["O", 0.255, 0.1148, 0.8828], ["O", 0.1767, 0.9245, 0.8592], ["O", 0.9847, 0.703, 0.9479], ["La", 0.7037, 0.735, 0.8335], ["O", 0.7826, 0.4567, 0.868], ["O", 0.9097, 0.6729, 0.8683], ["O", 0.039, 0.7132, 0.563], ["La", 0.7168, 0.3895, 0.8017], ["La", 0.9147, 0.5291, 0.7248], ["O", 0.8418, 0.311, 0.5903], ["O", 0.4365, 0.4637, 0.9062], ["La", 0.4976, 0.0636, 0.6279], ["Ta", 0.3724, 0.4905, 0.8546], ["O", 0.9735, 0.1843, 0.6268], ["La", 0.409, 0.8735, 0.8141], ["O", 0.8083, 0.7, 0.5971], ["O", 0.1266, 0.9563, 0.5867], ["O", 0.3479, 0.2372, 0.7595], ["O", 0.0811, 0.423, 0.7342], ["O", 0.2637, 0.2707, 0.5169], ["O", 0.7412, 0.4813, 0.6773], ["O", 0.5016, 0.6987, 0.5547], ["Ta", 0.6676, 0.6882, 0.5708], ["Ta", 0.437, 0.8064, 0.5911], ["O", 0.5184, 0.246, 0.6399], ["O", 0.5132, 0.0933, 0.5065], ["O", 0.3446, 0.3787, 0.9791], ["La", 0.9718, 0.9146, 0.5611], ["Ta", 0.143, 0.6413, 0.5312], ["La", 0.6524, 0.3643, 0.617], ["O", 0.5779, 0.5795, 0.4822], ["O", 0.4023, 0.8902, 0.6429], ["O", 0.4622, 0.7652, 0.9594], ["O", 0.1205, 0.6394, 0.6377], ["O", 0.7399, 0.7546, 0.7599], ["La", 0.258, 0.0629, 0.7294], ["O", 0.204, 0.7408, 0.4969], ["O", 0.4388, 0.9204, 0.743], ["O", 0.3919, 0.685, 0.6314], ["O", 0.6135, 0.8008, 0.6065], ["O", 0.9797, 0.8174, 0.6289], ["O", 0.8773, 0.8942, 0.7092], ["O", 0.5349, 0.5006, 0.8315], ["O", 0.7642, 0.0858, 0.898], ["O", 0.4558, 0.577, 0.7212], ["Ta", 0.9627, 0.2205, 0.8333], ["O", 0.456, 0.9514, 0.5713], ["O", 0.0793, 0.9845, 0.5066], ["La", 0.1934, 0.836, 0.6365], ["O", 0.8071, 0.3493, 0.739], ["La", 0.9643, 0.0699, 0.9238], ["O", 0.2926, 0.8124, 0.5728], ["O", 0.434, 0.1056, 0.6977], ["O", 0.6423, 0.5369, 0.7543], ["Ta", 0.177, 0.0732, 0.8385], ["Ta", 0.7704, 0.2216, 0.7117], ["O", 0.1818, 0.5891, 0.9788], ["La", 0.3391, 0.6404, 0.9387], ["Ta", 0.6465, 0.1546, 0.9259], ["O", 0.2868, 0.153, 0.5877], ["Ta", 0.2568, 0.9317, 0.9124], ["O", 0.2746, 0.0279, 0.7994], ["O", 0.4033, 0.42, 0.4776], ["O", 0.2189, 0.7691, 0.799], ["O", 0.3583, 0.9119, 0.4811], ["La", 0.7721, 0.822, 0.6547], ["O", 0.8604, 0.9149, 0.9612], ["O", 0.7878, 0.4824, 0.9526], ["O", 0.2497, 0.7668, 0.7079], ["O", 0.5209, 0.3669, 0.7643], ["O", 0.1282, 0.1995, 0.7035], ["O", 0.7164, 0.7304, 0.5199], ["Ta", 0.8888, 0.8018, 0.9222], ["O", 0.2557, 0.5726, 0.5582], ["O", 0.7587, 0.2258, 0.6562], ["O", 0.9264, 0.2948, 0.9635], ["La", 0.1173, 0.7341, 0.8596], ["O", 0.6325, 0.5405, 0.5781], ["O", 0.548, 0.1061, 0.8886], ["La", 0.625, 0.522, 0.9084], ["O", 0.5764, 0.6819, 0.8849], ["O", 0.3246, 0.0101, 0.9545], ["Ta", 0.6182, 0.5483, 0.6959], ["Ta", 0.4716, 0.2443, 0.7961], ["O", 0.8359, 0.1886, 0.8081], ["O", 0.8745, 0.1219, 0.7229], ["O", 0.1023, 0.9273, 0.747], ["La", 0.4472, 0.7719, 0.6947], ["La", 0.6839, 0.0624, 0.8304], ["Ta", 0.6099, 0.1893, 0.5321], ["O", 0.7213, 0.2142, 0.4981], ["O", 0.8839, 0.0858, 0.5553], ["O", 0.0777, 0.307, 0.5628], ["La", 0.4393, 0.3106, 0.6978], ["O", 0.2252, 0.7822, 0.9205], ["O", 0.3916, 0.8989, 0.8834], ["O", 0.0768, 0.5621, 0.8305], ["Ta", 0.5442, 0.0312, 0.7291], ["O", 0.3137, 0.6251, 0.8684], ["La", 0.5635, 0.8675, 0.913], ["Ta", 0.1246, 0.3427, 0.6877], ["Ta", 0.799, 0.8885, 0.758], ["Ta", 0.9311, 0.5306, 0.8474], ["O", 0.5562, 0.3232, 0.547], ["La", 0.3652, 0.2638, 0.9116], ["O", 0.6535, 0.0445, 0.9663], ["O", 0.1759, 0.9888, 0.6737], ["O", 0.9719, 0.8816, 0.8894], ["O", 0.5011, 0.088, 0.7871], ["O", 0.669, 0.1438, 0.5822], ["O", 0.8983, 0.6441, 0.6685], ["Ta", 0.8382, 0.1427, 0.6022], ["O", 0.529, 0.4624, 0.6618], ["O", 0.6291, 0.6928, 0.6811], ["O", 0.837, 0.0063, 0.6301], ["O", 0.6276, 0.1789, 0.7265], ["O", 0.7151, 0.2961, 0.9189], ["O", 0.2693, 0.4019, 0.6887], ["O", 0.9713, 0.4594, 0.8989], ["O", 0.1541, 0.3503, 0.6274], ["Ta", 0.1468, 0.7835, 0.7494], ["O", 0.8842, 0.3845, 0.4807], ["O", 0.1021, 0.1513, 0.9761], ["O", 0.3461, 0.5019, 0.7951], ["O", 0.8516, 0.5428, 0.7981], ["O", 0.6795, 0.9846, 0.7592], ["La", 0.1644, 0.402, 0.7982], ["O", 0.7467, 0.796, 0.902], ["O", 0.0207, 0.0791, 0.8547], ["O", 0.1198, 0.2057, 0.81], ["O", 0.9716, 0.5058, 0.5979], ["O", 0.3432, 0.3912, 0.5857], ["Ta", 0.49, 0.554, 0.7765], ["La", 0.9978, 0.0344, 0.6783], ["O", 0.1222, 0.9731, 0.939], ["Ta", 0.2361, 0.2869, 0.5719], ["O", 0.833, 0.9037, 0.8114], ["O", 0.5151, 0.2401, 0.9525], ["O", 0.6213, 0.606, 0.9788], ["O", 0.5925, 0.8868, 0.8404], ["O", 0.4097, 0.2958, 0.8433], ["La", 0.2656, 0.9897, 0.5421], ["La", 0.4592, 0.5061, 0.5387], ["O", 0.6183, 0.2415, 0.8201], ["O", 0.9221, 0.2466, 0.8863], ["O", 0.2488, 0.4072, 0.8642], ["O", 0.978, 0.3705, 0.8208], ["La", 0.2833, 0.5316, 0.6315], ["O", 0.5997, 0.9581, 0.6839], ["O", 0.4949, 0.6991, 0.7905], ["Ta", 0.8599, 0.3725, 0.9217], ["Ta", 0.9741, 0.6589, 0.6208], ["Ta", 0.987, 0.3538, 0.6062], ["O", 0.9816, 0.383, 0.666], ["O", 0.0663, 0.5423, 0.5011], ["O", 0.0341, 0.6852, 0.7454]]}, "structure_after_r2scan": {"lattice_angstrom": [[12.272, 0.0, 0.0], [0.0, 12.272, 0.0], [0.0, 0.0, 33.4]], "sites_fractional": [["Ga", 0.0286, 0.0031, 0.4556], ["Ga", 0.2925, 0.3147, 0.4633], ["Ga", 0.9771, 0.4792, 0.4595], ["Ga", 0.28, 0.7967, 0.4545], ["Ga", 0.467, 0.9973, 0.4618], ["Ga", 0.7922, 0.2861, 0.4574], ["Ga", 0.499, 0.4974, 0.4427], ["Ga", 0.6733, 0.6883, 0.4674], ["Sb", 0.1292, 0.3825, 0.4156], ["Sb", 0.3711, 0.1436, 0.4161], ["Sb", 0.1307, 0.8761, 0.4064], ["Sb", 0.3719, 0.6394, 0.4095], ["Sb", 0.6369, 0.3682, 0.4088], ["Sb", 0.8849, 0.126, 0.4166], ["Sb", 0.6149, 0.8706, 0.4225], ["Sb", 0.8579, 0.6269, 0.4203], ["Ga", 0.0078, 0.2513, 0.3686], ["Ga", 0.2566, 0.0121, 0.3665], ["Ga", 0.9895, 0.743, 0.3688], ["Ga", 0.2479, 0.5038, 0.3672], ["Ga", 0.5015, 0.2485, 0.3665], ["Ga", 0.7489, 0.9959, 0.3717], ["Ga", 0.5052, 0.758, 0.3669], ["Ga", 0.7544, 0.5048, 0.3668], ["Sb", 0.125, 0.125, 0.3215], ["Sb", 0.375, 0.375, 0.3215], ["Sb", 0.125, 0.625, 0.3215], ["Sb", 0.375, 0.875, 0.3215], ["Sb", 0.625, 0.125, 0.3215], ["Sb", 0.875, 0.375, 0.3215], ["Sb", 0.625, 0.625, 0.3215], ["Sb", 0.875, 0.875, 0.3215], ["Ga", 0.0, 0.0, 0.2756], ["Ga", 0.25, 0.25, 0.2756], ["Ga", 0.0, 0.5, 0.2756], ["Ga", 0.25, 0.75, 0.2756], ["Ga", 0.5, 0.0, 0.2756], ["Ga", 0.75, 0.25, 0.2756], ["Ga", 0.5, 0.5, 0.2756], ["Ga", 0.75, 0.75, 0.2756], ["Sb", 0.125, 0.375, 0.2296], ["Sb", 0.375, 0.125, 0.2296], ["Sb", 0.125, 0.875, 0.2296], ["Sb", 0.375, 0.625, 0.2296], ["Sb", 0.625, 0.375, 0.2296], ["Sb", 0.875, 0.125, 0.2296], ["Sb", 0.625, 0.875, 0.2296], ["Sb", 0.875, 0.625, 0.2296], ["Ga", 0.0, 0.25, 0.1837], ["Ga", 0.25, 0.0, 0.1837], ["Ga", 0.0, 0.75, 0.1837], ["Ga", 0.25, 0.5, 0.1837], ["Ga", 0.5, 0.25, 0.1837], ["Ga", 0.75, 0.0, 0.1837], ["Ga", 0.5, 0.75, 0.1837], ["Ga", 0.75, 0.5, 0.1837], ["Sb", 0.125, 0.125, 0.1378], ["Sb", 0.375, 0.375, 0.1378], ["Sb", 0.125, 0.625, 0.1378], ["Sb", 0.375, 0.875, 0.1378], ["Sb", 0.625, 0.125, 0.1378], ["Sb", 0.875, 0.375, 0.1378], ["Sb", 0.625, 0.625, 0.1378], ["Sb", 0.875, 0.875, 0.1378], ["Ga", 0.0057, 0.9879, 0.0887], ["Ga", 0.2548, 0.2431, 0.0935], ["Ga", 0.9942, 0.5028, 0.0938], ["Ga", 0.2504, 0.7547, 0.0898], ["Ga", 0.4954, 0.0029, 0.0887], ["Ga", 0.7492, 0.2465, 0.0905], ["Ga", 0.5068, 0.4944, 0.0939], ["Ga", 0.7582, 0.7461, 0.0917], ["Sb", 0.1171, 0.3676, 0.0535], ["Sb", 0.3602, 0.1247, 0.0412], ["Sb", 0.1336, 0.87, 0.036], ["Sb", 0.3793, 0.6156, 0.0499], ["Sb", 0.6239, 0.3752, 0.0444], ["Sb", 0.8721, 0.1139, 0.0449], ["Sb", 0.6279, 0.8632, 0.0454], ["Sb", 0.8866, 0.6255, 0.0431], ["Ga", 0.0081, 0.2424, 0.0055], ["Ga", 0.1974, 0.0467, 0.9857], ["Ga", 0.0617, 0.6857, 0.9949], ["Ga", 0.2521, 0.475, 0.0106], ["Ga", 0.4547, 0.2927, 0.0039], ["Ga", 0.7579, 0.9765, 0.9983], ["Ga", 0.5281, 0.7097, 0.0035], ["Ga", 0.73, 0.5266, 0.0025], ["O", 0.2476, 0.1173, 0.8762], ["O", 0.1703, 0.9252, 0.8591], ["O", 0.9822, 0.7028, 0.9486], ["La", 0.7086, 0.7355, 0.8306], ["O", 0.7731, 0.4548, 0.8687], ["O", 0.9036, 0.6735, 0.8703], ["O", 0.0309, 0.7071, 0.562], ["La", 0.7031, 0.3959, 0.8008], ["La", 0.9036, 0.5218, 0.7216], ["O", 0.8289, 0.3054, 0.5886], ["O", 0.4278, 0.4621, 0.9061], ["La", 0.5041, 0.0532, 0.6284], ["Ta", 0.3592, 0.4814, 0.8552], ["O", 0.9622, 0.1804, 0.6249], ["La", 0.4019, 0.8755, 0.8134], ["O", 0.7991, 0.697, 0.5951], ["O", 0.1166, 0.9482, 0.5859], ["O", 0.3359, 0.2316, 0.7582], ["O", 0.069, 0.4184, 0.7325], ["O", 0.2541, 0.2802, 0.5151], ["O", 0.7251, 0.4737, 0.6772], ["O", 0.4911, 0.6942, 0.5548], ["Ta", 0.6573, 0.6852, 0.5694], ["Ta", 0.4275, 0.8022, 0.5917], ["O", 0.5095, 0.2367, 0.638], ["O", 0.5066, 0.0902, 0.5054], ["O", 0.3425, 0.3799, 0.9814], ["La", 0.9606, 0.9088, 0.5611], ["Ta", 0.1381, 0.6391, 0.5301], ["La", 0.6408, 0.36, 0.6161], ["O", 0.5735, 0.5795, 0.4809], ["O", 0.3976, 0.8855, 0.6435], ["O", 0.4579, 0.7601, 0.9579], ["O", 0.1088, 0.6314, 0.6369], ["O", 0.709, 0.7717, 0.7566], ["La", 0.2478, 0.0558, 0.7256], ["O", 0.1978, 0.7401, 0.4959], ["O", 0.4314, 0.919, 0.7434], ["O", 0.378, 0.6834, 0.6318], ["O", 0.6049, 0.7999, 0.6049], ["O", 0.9702, 0.8116, 0.6279], ["O", 0.8642, 0.8881, 0.7069], ["O", 0.5218, 0.5009, 0.8296], ["O", 0.7523, 0.0835, 0.8974], ["O", 0.4409, 0.5725, 0.7193], ["Ta", 0.95, 0.2218, 0.8337], ["O", 0.4447, 0.9481, 0.5718], ["O", 0.0704, 0.9781, 0.5055], ["La", 0.1826, 0.8274, 0.6356], ["O", 0.796, 0.347, 0.7391], ["La", 0.959, 0.0652, 0.9233], ["O", 0.2836, 0.8073, 0.5725], ["O", 0.4255, 0.099, 0.6965], ["O", 0.6259, 0.539, 0.7537], ["Ta", 0.1623, 0.0734, 0.8345], ["Ta", 0.7575, 0.2198, 0.7112], ["O", 0.1771, 0.589, 0.9805], ["La", 0.3291, 0.6373, 0.939], ["Ta", 0.6409, 0.1555, 0.9278], ["O", 0.2662, 0.1509, 0.5835], ["Ta", 0.2515, 0.9392, 0.9093], ["O", 0.2532, 0.0194, 0.7949], ["O", 0.3992, 0.4194, 0.4753], ["O", 0.199, 0.769, 0.7983], ["O", 0.352, 0.9105, 0.48], ["La", 0.7612, 0.8126, 0.654], ["O", 0.8569, 0.9126, 0.9602], ["O", 0.7832, 0.4873, 0.9521], ["O", 0.2385, 0.7675, 0.7083], ["O", 0.505, 0.3671, 0.762], ["O", 0.1148, 0.193, 0.7022], ["O", 0.7071, 0.7306, 0.5191], ["Ta", 0.8862, 0.798, 0.9209], ["O", 0.2494, 0.5687, 0.5573], ["O", 0.7482, 0.2213, 0.6557], ["O", 0.9225, 0.3053, 0.9658], ["La", 0.1145, 0.7312, 0.8603], ["O", 0.6234, 0.5369, 0.5769], ["O", 0.5357, 0.1212, 0.8896], ["La", 0.6166, 0.5213, 0.9086], ["O", 0.5789, 0.6803, 0.8824], ["O", 0.3165, 0.0442, 0.9473], ["Ta", 0.6014, 0.5427, 0.6952], ["Ta", 0.4588, 0.246, 0.7946], ["O", 0.8246, 0.1848, 0.809], ["O", 0.8561, 0.1142, 0.7225], ["O", 0.0814, 0.9217, 0.7433], ["La", 0.4367, 0.7682, 0.6968], ["La", 0.6691, 0.0685, 0.8313], ["Ta", 0.6026, 0.1872, 0.5303], ["O", 0.7143, 0.2127, 0.4966], ["O", 0.8741, 0.08, 0.5536], ["O", 0.064, 0.3084, 0.5604], ["La", 0.4274, 0.3022, 0.6959], ["O", 0.2267, 0.789, 0.9198], ["O", 0.3892, 0.9069, 0.8831], ["O", 0.0635, 0.5625, 0.8291], ["Ta", 0.5355, 0.031, 0.73], ["O", 0.2987, 0.6176, 0.8691], ["La", 0.5624, 0.8593, 0.9111], ["Ta", 0.1118, 0.3363, 0.6862], ["Ta", 0.7861, 0.8964, 0.7558], ["Ta", 0.9196, 0.5311, 0.8476], ["O", 0.5479, 0.3207, 0.5457], ["La", 0.3695, 0.2381, 0.9118], ["O", 0.6507, 0.0437, 0.9672], ["O", 0.1627, 0.9827, 0.6716], ["O", 0.9717, 0.8805, 0.8898], ["O", 0.4887, 0.0879, 0.7875], ["O", 0.6613, 0.1398, 0.5804], ["O", 0.8854, 0.6374, 0.6665], ["Ta", 0.8273, 0.1371, 0.6004], ["O", 0.5137, 0.455, 0.6604], ["O", 0.6149, 0.6856, 0.679], ["O", 0.8246, 1.0, 0.6278], ["O", 0.6118, 0.1827, 0.7248], ["O", 0.713, 0.2935, 0.9224], ["O", 0.2571, 0.3936, 0.687], ["O", 0.9646, 0.4609, 0.8984], ["O", 0.1401, 0.3452, 0.6258], ["Ta", 0.1301, 0.7799, 0.7481], ["O", 0.88, 0.3842, 0.4796], ["O", 0.0947, 0.1555, 0.9744], ["O", 0.3295, 0.4999, 0.7949], ["O", 0.8315, 0.5556, 0.8004], ["O", 0.6731, 0.0001, 0.7612], ["La", 0.1493, 0.4049, 0.7976], ["O", 0.7443, 0.8008, 0.9001], ["O", 0.0095, 0.0775, 0.8536], ["O", 0.1039, 0.2084, 0.8088], ["O", 0.9567, 0.5016, 0.5962], ["O", 0.3336, 0.3876, 0.586], ["Ta", 0.4708, 0.5541, 0.776], ["La", 0.9845, 0.0284, 0.6776], ["O", 0.121, 0.9734, 0.9404], ["Ta", 0.2225, 0.2877, 0.57], ["O", 0.8316, 0.8899, 0.8081], ["O", 0.5145, 0.2387, 0.9558], ["O", 0.6172, 0.6068, 0.979], ["O", 0.5859, 0.887, 0.8389], ["O", 0.4009, 0.2977, 0.8423], ["La", 0.2551, 0.9843, 0.542], ["La", 0.45, 0.5006, 0.5379], ["O", 0.6072, 0.2451, 0.8177], ["O", 0.9163, 0.2461, 0.8876], ["O", 0.2334, 0.4015, 0.8623], ["O", 0.9587, 0.3735, 0.8205], ["La", 0.2764, 0.5255, 0.6317], ["O", 0.5967, 0.9546, 0.6863], ["O", 0.4669, 0.701, 0.787], ["Ta", 0.8556, 0.3741, 0.9229], ["Ta", 0.9639, 0.6527, 0.619], ["Ta", 0.974, 0.3495, 0.6043], ["O", 0.9693, 0.3795, 0.6646], ["O", 0.0648, 0.5403, 0.4991], ["O", 0.0219, 0.6769, 0.7425]]}, "definitions": "The barrier for holes is the channel's valence edge less the insulator's, and that for electrons is the insulator's conduction edge less the channel's. By our own rule, the glass's valence edge passes over one filled level for every 20 anions, which in oxides usually puts it 0.2 to 0.7 eV under the highest, and with nitrogen can put it further. Its conduction edge passes over up to as many empty levels that are spread over fewer than ten atoms.", "run_times": ["r²SCAN and HSE06 on the channel's crystal in our DFT code (8 atoms): 64 s on 16 vCPUs (AMD EPYC).", "melt, quench and vibrations of the glass with PET-MAD, 6 runs (96 atoms): 707 to 2,110 s each on 4 vCPUs (AMD EPYC, Intel Xeon).", "r²SCAN relaxation of the glass in our DFT code, 6 runs (96 atoms): 249 to 568 s each on 16 vCPUs (AMD EPYC).", "levels of the glass in our DFT code, once with HSE06 and twice with dielectric-dependent PBE0, 6 runs (96 atoms): 239 to 573 s each on 16 vCPUs (AMD EPYC, Intel Xeon).", "melt and quench of the insulator on the channel with PET-MAD, 10 runs (244 atoms): 718 to 1,543 s each on 16 vCPUs (AMD EPYC, Intel Xeon).", "r²SCAN relaxation of the stack in our DFT code, 10 runs (244 atoms): 389 to 604 s each on 16 vCPUs (AMD EPYC, Intel Xeon)."]}